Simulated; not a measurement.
{"formula": "La4Ni4Bi3Sb5", "space_group": "P-4m2", "property": "electric field gradients and quadrupole couplings", "method": {"name": "r²SCAN+rVV10", "program": "our DFT code", "known_error": "In our tests on 74 crystals, 83 quadrupole couplings of various elements lay typically 10% from the measured ones, and within 25% four times in five, though small ones can be far off."}, "notes": ["The gradients are for atoms at rest. Vzz is the tensor's principal value of largest size. A coupling is the size of eQVzz/h, for the isotope's tabulated quadrupole moment Q (Stone, IAEA, INDC(NDS)-0833, 2021, and for Bi arXiv:2503.19488). A site's number counts its element's sites in the structure's order. The gradients are calculated with harder PAW data than usual, which can change the gradients at elements other than Bi by about a tenth.", "Spin–orbit coupling is left out, which can move the gradients at and beside Bi and Sb. In our tests it moved some heavy elements' by next to nothing, and Bi's in Bi₂Se₃ by over half."], "caution": "Some of these results are doubtful; see the notes after them.", "values": {"sites": {"La1": {"Vzz_1e21_V_per_m2": -1.2, "asymmetry": 0.09, "isotope": "139La", "quadrupole_coupling_size_MHz": 5.99, "highest_NQR_line_MHz": 1.28}, "La2": {"Vzz_1e21_V_per_m2": -1.9, "asymmetry": 0.48, "isotope": "139La", "quadrupole_coupling_size_MHz": 9.49, "highest_NQR_line_MHz": 1.98}, "Ni1": {"Vzz_1e21_V_per_m2": 0.36, "asymmetry": 0.0, "isotope": "61Ni", "quadrupole_coupling_size_MHz": 1.42, "highest_NQR_line_MHz": 0.71}, "Ni2": {"Vzz_1e21_V_per_m2": 0.44, "asymmetry": 0.22, "isotope": "61Ni", "quadrupole_coupling_size_MHz": 1.73, "highest_NQR_line_MHz": 0.871}, "Bi1": {"Vzz_1e21_V_per_m2": -86.3, "asymmetry": 0.0, "Vzz_axis": "along c", "isotope": "209Bi", "quadrupole_coupling_size_MHz": 881, "highest_NQR_line_MHz": 147}, "Bi2": {"Vzz_1e21_V_per_m2": -86.6, "asymmetry": 0.0, "Vzz_axis": "along c", "isotope": "209Bi", "quadrupole_coupling_size_MHz": 884, "highest_NQR_line_MHz": 147}, "Bi3": {"Vzz_1e21_V_per_m2": -104, "asymmetry": 0.0, "Vzz_axis": "along c", "isotope": "209Bi", "quadrupole_coupling_size_MHz": 1063, "highest_NQR_line_MHz": 177}, "Sb1": {"Vzz_1e21_V_per_m2": -36.3, "asymmetry": 0.0, "isotope": "121Sb", "quadrupole_coupling_size_MHz": 477, "highest_NQR_line_MHz": 143}, "Sb2": {"Vzz_1e21_V_per_m2": 3.2, "asymmetry": 0.03, "isotope": "121Sb", "quadrupole_coupling_size_MHz": 42.0, "highest_NQR_line_MHz": 12.6}, "Sb3": {"Vzz_1e21_V_per_m2": 3.49, "asymmetry": 0.11, "isotope": "121Sb", "quadrupole_coupling_size_MHz": 45.8, "highest_NQR_line_MHz": 13.7}}}, "structure": {"cell": {"a": 4.457, "c": 20.1}, "sites": [["La", "2g", 0, 0.5, 0.135], ["La", "2g", 0, 0.5, 0.632], ["Ni", "2e", 0, 0, 0.2508], ["Ni", "2f", 0.5, 0.5, 0.251], ["Bi", "1a", 0, 0, 0], ["Bi", "1b", 0.5, 0.5, 0], ["Bi", "1c", 0.5, 0.5, 0.5], ["Sb", "1d", 0, 0, 0.5], ["Sb", "2g", 0, 0.5, 0.3128], ["Sb", "2g", 0, 0.5, 0.8109]], "relaxed_in": "r²SCAN+rVV10", "starting_structure": "a guess, made by putting other elements into another crystal's structure, and relaxing or resizing it with learned potentials"}, "ground_state": {"method": "r²SCAN+rVV10", "program": "our DFT code", "energy_above_hull_meV_per_atom": 11, "magnetic_order": "none"}, "notes_on_the_results": {"notes": ["By Löwdin's projections, Bi1's p orbital along the axis of Vzz holds 1.38 electrons, and the two across it 0.98 each on average; Bi2's p orbital along the axis of Vzz holds 1.38 electrons, and the two across it 0.98 each on average; Bi3's p orbital along the axis of Vzz holds 1.38 electrons, and the two across it 0.94 each on average. These counts move charge from anions to cations, so they compare only between sites with like neighbours, and to about 0.03 electron. In our tests such counts followed large changes of a gradient, but not always those of about 10%.", "The gradient at Ni1 and Ni2 is less sure than the known error says. In our repeats of gradients over 0.3 × 10²¹ V/m² that passed our other checks, our DFT code's and VASP's sizes differed by over a quarter at 17 of 48 sites of Ni and 12 of 44 of Ir, against 4% of all others.", "At La1, La2, Ni1, Ni2, Sb1, Sb2 and Sb3, a coarser mesh of k-points may change the gradient by up to a quarter, or by 0.04 × 10²¹ V/m² where it is small."]}, "run_times": {"this_property": ["Our DFT code, r²SCAN+rVV10 single point with electric field gradients, 2 runs (16 atoms, 800 eV cutoff): 1.8 min (484 k-points) and 2.3 min (256 k-points) on 16 vCPUs.", "Our DFT code, r²SCAN+rVV10 single point (16 atoms, 256 k-points): 35 s on 16 vCPUs (AMD EPYC).", "Together these used 75 vCPU-minutes."]}}